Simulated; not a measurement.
{"formula": "Sr2YMn2GaO7", "space_group": "Ima2", "property": "effective masses", "method": {"name": "r²SCAN+U without spin–orbit coupling or phonons, as the bare bands' conductivity masses, averaged over each edge's carriers at 300 K", "program": "The DFT code and BoltzTraP2 26.3.1"}, "notes": ["A carrier's mass is the harmonic mean over directions.", "The distance to the next band is the least at one k-point, among the states within 0.1 eV of the edge.", "The moments are held in their order, which a real crystal may have lost at 300 K. Another order, even of nearly the same energy, can halve or double a heavy mass.", "Values are capped at 50 mₑ. A heavier mass is only rough, and the interpolation's noise can make it far too light.", "These masses can depend strongly on the U, and with the same U two codes differed by a quarter in one of our tests. Real carriers in such a crystal may hop as small polarons, which are left out.", "The remaining notes are on the crystal's structure and ground state.", "In our tests on oxides of divalent Mn or Ni, the gap in r²SCAN with a U was mostly too narrow, by up to 1.8 eV.", "r²SCAN+U can choose the wrong magnetic order, or give one to a crystal that really has none."], "caution": "Some of these results are doubtful; see the notes after them.", "values": {"electron_mass_mₑ": 0.65, "electron_masses_by_direction_mₑ": {"along c": 0.51, "along b": 0.54, "along a": 1.3}, "electron_density_of_states_mass_mₑ": 0.68, "effective_density_of_conduction_states_at_300_K_per_cm3": 1.4e+19, "distance_to_the_next_conduction_band_of_its_spin_eV": 0.0, "hole_mass_mₑ": 4.0, "hole_masses_by_direction_mₑ": {"along b": 2.5, "along c": 2.8, "along a": "over 50"}, "hole_density_of_states_mass_mₑ": 11, "effective_density_of_valence_states_at_300_K_per_cm3": 9.4e+20, "distance_to_the_next_valence_band_of_its_spin_eV": 0.0}, "structure": {"cell": {"a": 22.197, "b": 5.823, "c": 5.645}, "sites": [["Sr", "8c", 0.1531, 0.0283, 0], ["Y", "4a", 0, 0, 0.0041], ["Mn", "8c", 0.0808, 0.5039, 0.01], ["Ga", "4b", 0.25, 0.5764, 0.9761], ["O", "4b", 0.25, 0.6449, 0.6474], ["O", "8c", 0.0638, 0.2083, 0.2234], ["O", "8c", 0.0701, 0.7014, 0.3095], ["O", "8c", 0.1774, 0.0578, 0.5368]], "relaxed_in": "r²SCAN+U (U = 1.7 eV on Mn)", "starting_structure": "a calculated one from the Materials Project"}, "ground_state": {"method": "r²SCAN+U", "program": "dft", "energy_above_hull_meV_per_atom": 43, "magnetic_order": "antiferromagnetic"}, "notes_on_the_results": {"notes": ["Holes: 2.49 mₑ along b, 2.84 along c and over 800 along a, with a harmonic mean of 3.98. Their density-of-states mass, with all bands and valleys, is 11.2 mₑ. Two bands of one spin meet at the edge, to within 5 meV.", "The gap of these bands, 1.31 eV, is well under HSE06's, 2.18, so their edges may be other states than the real ones, or have other shapes.", "The magnetic cell is twice as large as the crystal's primitive cell. That folds the bands, so the next band can be the same one, brought from another wavevector."], "on_the_method": {"known_error": "We have no test on magnets or on bands as narrow as its holes', whose masses depend strongly on the functional and the U, and whose real carriers often hop as small polarons."}}, "run_times": {"this_property": ["r²SCAN+U single point with band energies, 7 runs (52 atoms, 60 k-points, spin-polarised): from 70 s (bands at 1 k-point) to 14 min (bands at 320 k-points) on 16 vCPUs (AMD EPYC), summing to 47 min.", "BoltzTraP2, band interpolation and Boltzmann transport (52 atoms, 12 bands, 382 irreducible k-points): 6 s on 4 vCPUs (Intel Xeon).", "Together these used 13 vCPU-hours."]}}